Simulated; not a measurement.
{"formula": "BaCo(PO4)2", "space_group": "C2/m", "property": "pair of antisites", "of": {"defect": "Ba and Co on each other's sites", "charge": 0}, "method": {"name": "r²SCAN+U (U = 2.3 eV on Co) supercell, relaxed in a fixed cell", "program": "dft", "known_error": "It wasn't checked against measurement; in our tests larger cells changed it by up to 0.52 eV, and may change it by more where the two atoms aren't neighbours or leave their sites."}, "notes": ["Two nearby atoms of unlike elements, from among Ba and Co, were exchanged in an antiferromagnetic supercell of 120 atoms that repeats every 11.3 Å, and all atoms were relaxed in the fixed cell.", "Only the neutral defect was calculated, though in a crystal with a gap a charged one may cost less.", "The remaining notes are on the crystal's structure and ground state.", "In our tests on oxides, the gap in r²SCAN with a U missed measured ones by 0.5 eV on average, and was about as often too wide as too narrow.", "r²SCAN+U can choose the wrong magnetic order, or give one to a crystal that really has none."], "caution": "Some of these results are doubtful; see the notes after them.", "values": {"energy_to_exchange_two_nearby_atoms_eV": 6.02}, "structure": {"cell": {"a": 7.797, "b": 5.1, "c": 7.704, "beta": 95.92}, "sites": [["Ba", "2a", 0, 0, 0], ["Co", "2c", 0, 0, 0.5], ["P", "4i", 0.3744, 0, 0.6925], ["O", "4i", 0.2332, 0, 0.5372], ["O", "4i", 0.3188, 0, 0.8754], ["O", "8j", 0.0123, 0.2519, 0.3223]], "relaxed_in": "r²SCAN+U (U = 2.3 eV on Co)", "starting_structure": "a guess, made by putting other elements into a structure that a learned potential had relaxed, and scaling its cell"}, "ground_state": {"method": "r²SCAN+U", "program": "dft", "energy_above_hull_meV_per_atom": 79, "magnetic_order": "antiferromagnetic"}, "notes_on_the_results": {"notes": ["The pair is Ba–Co (3.85 Å), whose exchange takes 6.02 eV.", "The mean distance to the atoms that were nearest to each site goes from 2.88 to 2.97 Å with Co on Ba's site (10 O, which end at 1.99 to 4.14 Å) and from 1.86 to 2.61 Å with Ba on Co's site (6 O, which end at 2.50 to 2.70 Å). Those atoms are each site's nearest before the swap, and needn't be so afterwards. The distances that shorten by 0.4 Å or more, to under 3.6 Å, are 2 Co–O from 2.77 to 2.02 Å, 1 Ba–O from 3.61 to 2.98 Å, 1 Ba–P from 3.94 to 3.47 Å, 1 Ba–O from 4.06 to 3.10 Å, 2 Co–O from 2.79 to 2.24 Å, 1 Ba–O from 4.92 to 3.53 Å and 28 more, which may include new bonds. In all, 1 Co, 1 Ba, 1 P and 6 O move by 0.7 to 1.7 Å.", "The exchanged atoms' moments: Co +2.6 μB, against +0.8 on its own site. Each is counted in a sphere whose size follows the atom's shortest bond, so part of a change can come from that. It has a net moment of 4.00 μB. The crystal's gap in r²SCAN+U is 0.83 eV, and the swap leaves no level deep in it, and no free electrons or holes.", "With a U, electrons can settle in several states. Those beside the swap weren't fully searched, and no start moved an electron between atoms, so a lower state may have been missed.", "A learned potential (PET-OMat) gave DFT its first guess. It also pushed the atoms around this pair to look for other minima, and the lowest that it reached in that way led DFT to a higher form. Also relaxed: the same pair from a pushed guess, 0.50 eV higher."]}, "run_times": {"this_property": ["The learned potential PET-OMat, relaxations of a supercell with an antisite pair (120 atoms, 1 defect position): 3.0 min on 16 vCPUs (Intel Xeon).", "r²SCAN+U relaxation in a fixed cell, 4 runs (120 atoms, 8 k-points, spin-polarised): from 5.8 min (6 steps) to 16 min (11 steps) on 16 vCPUs (Intel Xeon), summing to 39 min.", "r²SCAN+U single point, 5 runs (spin-polarised): from 15 s (24 atoms, 40 k-points) to 7.2 min (120 atoms, 36 k-points) on 16 vCPUs (Intel Xeon), summing to 18 min.", "Together these used 16 vCPU-hours.", "Its runs, timed or not, include those on the perfect crystal."]}}